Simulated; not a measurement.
{"formula": "InAl3As4", "space_group": "P-43m", "property": "a dopant's or impurity's charge states, levels and formation energy", "of": {"defect": "B on As's site"}, "series": ["Guests on As's site in InAl3As4 (P-43m)", "B on As's site in different crystals"], "results": {"r²SCAN": {"method": {"name": "r²SCAN supercell at one k-point, searched from several starting structures in PBEsol, corrected for its size, and set against HSE06's band edges, with the energies of the states that are stable or nearly so from a larger supercell of 96 atoms", "program": "VASP 6.6.1 for the supercells and the alignment of the band edges, and our DFT code for the host's permittivities, gap in HSE06 and competing phases, with our own scripts for the search, the relaxations and the size correction", "known_error": "As it's run here, against 16 measured levels of s and p elements on a site (12 in Si or Ge), this method was 0.09 eV off on average, or 7% of the gap (34% at worst), where guessing mid-gap is 31% off. That passed our mark. It gave no value for 2 more. The tests of the method as it's run here weren't blind: the calculation, and our rules for which values count, were refined after results on those cases had been seen, though nothing was fitted to them. Formation energies were checked only for 8 interstitial 3d metals in Si, and were 0.43 eV (16%) from measured ones on average, and mostly too low.", "formation_energies": "They are VASP's, all lowered by 0.03 eV, which is our DFT code's difference from it on single points at a charge of −2, each with its own elements. That is because VASP's PAW files here are lighter."}, "values": {"host_band_gap_in_HSE06_eV": 2.15, "stable_charges": [0, -1, -2], "transition_levels": [{"charges": "0/-1", "above_valence_band_eV": 0.23, "below_conduction_band_eV": 1.92, "kind": "probably a shallow acceptor"}, {"charges": "-1/-2", "above_valence_band_eV": 0.8, "below_conduction_band_eV": 1.35}], "formation_energy_with_fermi_level_at_valence_band_top_eV": {"+2": 4.18, "0": 3.42, "-1": 3.66, "-2": 4.46}, "formation_energy_with_fermi_level_in_mid_gap_eV": 2.31, "growth_for_these_energies": {"favours_the_defect": "most", "chemical_potentials_from_elements_at_0_K_eV": {"B": -0.11, "As": -0.78}, "in_equilibrium_with": ["the phases into which the crystal would decompose, in its place", "elemental In", "solid B₆As from the Materials Project", "solid InAs from the Materials Project"]}, "unpaired_electrons": {"0": null, "-1": 1, "-2": 0}}, "bader_charges": {"method": "Bader's partition of r²SCAN's density in our DFT code, on VASP's structures and spins, in units of e. They are usually much smaller than formal charges.", "by_the_cell's_charge": {"0": {"guest": -1.99, "atom_that_it_replaces": -1.78, "nearest_neighbours": [{"element": "In", "count": 1, "mean_charge": 0.79, "in_the_perfect_crystal": 0.83}, {"element": "Al", "count": 3, "mean_charge": 2.03, "in_the_perfect_crystal": 2.09}]}, "−1": {"guest": -2.26, "atom_that_it_replaces": -1.78, "nearest_neighbours": [{"element": "In", "count": 1, "mean_charge": 0.8, "in_the_perfect_crystal": 0.83}, {"element": "Al", "count": 3, "mean_charge": 2.04, "in_the_perfect_crystal": 2.09}]}, "−2": {"guest": -2.44, "atom_that_it_replaces": -1.78, "nearest_neighbours": [{"element": "In", "count": 1, "mean_charge": 0.73, "in_the_perfect_crystal": 0.83}, {"element": "Al", "count": 3, "mean_charge": 2.03, "in_the_perfect_crystal": 2.09}]}}}, "second_code": {"method": "Our DFT code repeated the stable states in r²SCAN as single points on VASP's structures and spins, with its own PAW files and its own energies of the elements. It then searched each for a lower electronic state, with the spin free and the atoms held. The structures, the band edges, any change in a larger supercell and any hydrogen-like estimate are taken from the first calculation, so those aren't checked.", "levels_above_valence_band": {"(0/−1)": {"VASP_eV": 0.23, "dft_eV": 0.23, "difference_as_percent_of_the_gap": -0.2}, "(−1/−2)": {"VASP_eV": 0.8, "dft_eV": 0.78, "difference_as_percent_of_the_gap": -0.8}}, "formation_energy_from_the_elements_in_mid_gap": {"VASP_eV": 3.0, "dft_eV": 2.97, "difference_as_percent": -0.8}, "search_by_charge": {"0": "It found no state more than 0.05 eV lower.", "−1": "It found no state more than 0.05 eV lower.", "−2": "It found no state more than 0.05 eV lower."}}, "g0w0": {"method": "Our DFT code ran G₀W₀ from r²SCAN, without spin–orbit coupling, on the host's own cell, with a k-mesh of 3×3×3, and on the defect's closed shells, with the supercell's 48 sites and one k-point. A closed shell's quasiparticle gives the level with the atoms held, and our own code corrects that for the cell's size, taking its charge as a point. VASP's energy of the relaxation that follows is added where an electron leaves, and subtracted where one arrives. A level that takes several electrons at once is the mean of its steps. These levels weren't converged in the cell's size or checked against measurements, and a d or f level can depend strongly on the functional from which G₀W₀ starts.", "host's_gap_eV": 2.34, "levels": {"(−1/−2)": {"r²SCAN's_level_as_percent_of_HSE06's_gap": 37, "G₀W₀'s_level_above_its_valence_band_eV": 0.84, "as_percent_of_its_gap": 36, "steps": [{"from_charge": -2, "to_charge": -1, "G₀W₀'s_level_with_the_atoms_held_eV": 0.62, "r²SCAN's_relaxation_energy_eV": 0.22}]}}}}, "HSE06": {"method": {"name": "HSE06 supercell at one k-point, with the atoms relaxed from where r²SCAN left them after a search in PBEsol, and also from where the other hybrid did, and corrected for its size, with r²SCAN's changes of energy in a larger supercell of 96 atoms", "program": "Our DFT code, after the semilocal runs in VASP 6.6.1, with our own scripts for the search, the relaxations and the size correction", "known_error": "As it's run here, against 18 measured levels of s and p elements on a site (13 in Si or Ge), this method was 0.08 eV off on average, or 9% of the gap (36% at worst), and mostly too high, where guessing mid-gap is 32% off. That passed our mark. The tests of the method as it's run here weren't blind: the calculation, and our rules for which values count, were refined after results on those cases had been seen, though nothing was fitted to them."}, "values": {"host_band_gap_eV": 2.15, "stable_charges": [0, -1, -2], "transition_levels": [{"charges": "0/-1", "above_valence_band_eV": 0.44, "below_conduction_band_eV": 1.71}, {"charges": "-1/-2", "above_valence_band_eV": 0.71, "below_conduction_band_eV": 1.44}]}}, "DD-RSH-CAM": {"method": {"name": "DD-RSH-CAM supercell at one k-point, with the atoms relaxed from where r²SCAN left them after a search in PBEsol, and also from where the other hybrid did, and corrected for its size, with r²SCAN's changes of energy in a larger supercell of 96 atoms", "program": "Our DFT code, after the semilocal runs in VASP 6.6.1, with our own scripts for the search, the relaxations and the size correction", "known_error": "As it's run here, against 16 measured levels of s and p elements on a site (13 in Si or Ge), this method was 0.10 eV off on average, or 10% of the gap (42% at worst), and mostly too high, where guessing mid-gap is 31% off. That passed our mark. It gave no value for 2 more. The tests of the method as it's run here weren't blind: the calculation, and our rules for which values count, were refined after results on those cases had been seen, though nothing was fitted to them."}, "values": {"host_band_gap_eV": 2.26, "stable_charges": [0, -1, -2], "transition_levels": [{"charges": "0/-1", "above_valence_band_eV": 0.49, "below_conduction_band_eV": 1.77}, {"charges": "-1/-2", "above_valence_band_eV": 0.81, "below_conduction_band_eV": 1.45}]}}}, "formation_energy_from_the_elements_in_mid_gap": {"about": "The guest comes from its element at 0 K, and any atom that it replaces returns to its own, so no compound limits their chemical potentials. The Fermi level is in the middle of HSE06's gap, and each method has its own lowest charge there. The elements have r²SCAN's structures and magnetic orders in each method, but for weak moments and moves worth under 0.05 eV, and any change that r²SCAN found in a larger supercell is added in each. Unless it's noted otherwise, the r²SCAN and rev-vdW-DF2 values are VASP's, shifted by our DFT code's difference from it on single points in r²SCAN. The HSE06 value comes from the same code and supercells as its levels, with no dispersion forces. The rev-vdW-DF2 value comes from single points in VASP on r²SCAN's structures and spins, at each charge within 0.5 eV of the lowest in r²SCAN. HSE06's and rev-vdW-DF2's formation energies haven't been checked against measurements.", "r²SCAN": {"program": "VASP, shifted towards our DFT code", "charge": -2, "energy_eV": 2.97}, "HSE06": {"program": "our DFT code", "charge": -2, "energy_eV": 3.03, "by_charge_with_fermi_level_at_valence_band_top_eV": {"0": 4.03, "−1": 4.47, "−2": 5.18}}, "rev-vdW-DF2": {"program": "VASP, shifted towards our DFT code", "charge": -2, "energy_eV": 2.45}, "agreement": {"on_the_sign": "they agree", "spread_eV": 0.58, "spread_as_percent_of_the_mean_size": 21}}, "explaining_quantities": {"about": "These are for the first supercell, and the charges that came out stable, except those whose energy is only an estimate. Each functional relaxes from the last one's structure, and stops once it's predicted to gain under 8 meV more (16 in r²SCAN, after its first step), so distances may be a few hundredths of an Å off its own minimum, or still the last one's. One k-point can split bonds that should be equal, by as much as 6% for a soft centre in a narrow gap, and so a splitting of that size doesn't show a real distortion. A guest's move off its site may be false too. Orbitals are Kohn–Sham ones at the supercell's one k-point, which misses the band edges, and count from that functional's own valence-band top with no correction for the cell's charge, so they aren't transition levels. The nearest atoms needn't all be bonded.", "host_band_edges_on_r²SCAN's_structure_with_the_mean_potentials_aligned": {"r²SCAN": {"valence_band_top_eV": 0.0, "conduction_band_bottom_eV": 1.87}, "HSE06": {"valence_band_top_eV": -0.21, "conduction_band_bottom_eV": 1.94}}, "host_static_permittivity_in_r²SCAN_principal_values": [11.2, 11.2, 11.2], "r²SCAN": {"moments_and_shares": "within VASP's atomic spheres", "nearest_atoms_of_the_replaced_atom_Å": {"Al": [2.47, 2.47, 2.47], "In": [2.61]}, "by_charge": {"0": {"is_settled": false, "nearest_atoms_Å": {"Al": [2.17, 2.17, 2.21], "In": [2.39]}, "guest_off_its_site_Å": 0.08, "largest_move_of_a_host_atom_Å": 0.3, "the_cell's_moment_μB": 2, "moment_on_the_guest_μB": 0.37, "highest_filled_orbital": {"eV": -0.32, "percent_on_the_guest": 11}, "lowest_empty_orbital": {"eV": 0.03, "percent_on_the_guest": 24}}, "-1": {"nearest_atoms_Å": {"Al": [2.13, 2.13, 2.15], "In": [2.37]}, "guest_off_its_site_Å": 0.09, "largest_move_of_a_host_atom_Å": 0.35, "the_cell's_moment_μB": 1, "moment_on_the_guest_μB": 0.19, "highest_filled_orbital": {"eV": -0.15, "percent_on_the_guest": 20}, "lowest_empty_orbital": {"eV": 0.41, "percent_on_the_guest": 22}}, "-2": {"no_atom_moved_in_this_functional": true, "nearest_atoms_Å": {"Al": [2.09, 2.09, 2.09], "In": [2.24]}, "guest_off_its_site_Å": 0.03, "largest_move_of_a_host_atom_Å": 0.39, "the_cell's_moment_μB": 0, "highest_filled_orbital": {"eV": 0.08, "percent_on_the_guest": 22}, "lowest_empty_orbital": {"eV": 2.34, "percent_on_the_guest": 0}}}}, "HSE06": {"moments_and_shares": "Hirshfeld's and Voronoi's, in our DFT code", "nearest_atoms_of_the_replaced_atom_Å": {"Al": [2.47, 2.47, 2.47], "In": [2.61]}, "by_charge": {"0": {"nearest_atoms_Å": {"Al": [2.14, 2.16, 2.17], "In": [3.2]}, "guest_off_its_site_Å": 0.32, "largest_move_of_a_host_atom_Å": 0.27, "the_cell's_moment_μB": 0, "highest_filled_orbital": {"eV": -0.3, "percent_on_the_guest": 16}, "lowest_empty_orbital": {"eV": 1.05, "percent_on_the_guest": 33}}, "-1": {"nearest_atoms_Å": {"Al": [2.13, 2.13, 2.15], "In": [2.38]}, "guest_off_its_site_Å": 0.09, "largest_move_of_a_host_atom_Å": 0.35, "the_cell's_moment_μB": 1, "moment_on_the_guest_μB": 0.29, "highest_filled_orbital": {"eV": -0.21, "percent_on_the_guest": 18}, "lowest_empty_orbital": {"eV": 0.72, "percent_on_the_guest": 28}}, "-2": {"nearest_atoms_Å": {"Al": [2.09, 2.09, 2.09], "In": [2.24]}, "guest_off_its_site_Å": 0.03, "largest_move_of_a_host_atom_Å": 0.39, "the_cell's_moment_μB": 0, "highest_filled_orbital": {"eV": 0.03, "percent_on_the_guest": 24}, "lowest_empty_orbital": {"eV": 2.63, "percent_on_the_guest": 1}}}}, "DD-RSH-CAM": {"moments_and_shares": "Hirshfeld's and Voronoi's, in our DFT code", "nearest_atoms_of_the_replaced_atom_Å": {"Al": [2.47, 2.47, 2.47], "In": [2.61]}, "by_charge": {"0": {"nearest_atoms_Å": {"Al": [2.16, 2.17, 2.19], "In": [2.76]}, "guest_off_its_site_Å": 0.24, "largest_move_of_a_host_atom_Å": 0.32, "the_cell's_moment_μB": 0, "highest_filled_orbital": {"eV": -0.31, "percent_on_the_guest": 14}, "lowest_empty_orbital": {"eV": 0.75, "percent_on_the_guest": 29}}, "-1": {"nearest_atoms_Å": {"Al": [2.13, 2.13, 2.15], "In": [2.38]}, "guest_off_its_site_Å": 0.1, "largest_move_of_a_host_atom_Å": 0.35, "the_cell's_moment_μB": 1, "moment_on_the_guest_μB": 0.29, "highest_filled_orbital": {"eV": -0.2, "percent_on_the_guest": 18}, "lowest_empty_orbital": {"eV": 0.87, "percent_on_the_guest": 28}}, "-2": {"nearest_atoms_Å": {"Al": [2.09, 2.09, 2.09], "In": [2.24]}, "guest_off_its_site_Å": 0.03, "largest_move_of_a_host_atom_Å": 0.39, "the_cell's_moment_μB": 0, "highest_filled_orbital": {"eV": 0.05, "percent_on_the_guest": 24}, "lowest_empty_orbital": {"eV": 2.73, "percent_on_the_guest": 1}}}}}, "structure": {"host": {"relaxed_in": "r²SCAN", "relaxed_by": "our DFT code", "cell": {"a": 5.781}, "sites": [["In", "1a", 0, 0, 0], ["Al", "3c", 0, 0.5, 0.5], ["As", "4e", 0.2605, 0.2605, 0.2605]], "starting_structure": "an ordered model of a disordered alloy, made by putting other elements into a structure from the Materials Project or the Crystallography Open Database and relaxing it with the learned potential PET-OMat"}, "defect_in_r²SCAN": {"supercell_vectors_Å": [[-5.781, -5.781, 5.781], [-5.781, 5.781, 5.781], [-5.781, 0.0, -11.561]], "the_16_nearest_atoms_from_the_guest_by_charge_Å": {"0, not settled": [["Al", -1.43, 1.1, 1.2], ["Al", 1.27, 1.08, -1.4], ["Al", 1.25, -1.4, 1.17], ["In", -1.4, -1.37, -1.37], ["As", -0.03, 2.63, 2.67], ["As", 2.71, 2.65, -0.05], ["As", 2.71, -0.04, 2.69], ["As", -0.01, 2.62, -2.98], ["As", -3.01, 2.65, -0.02], ["As", -0.01, -3.01, 2.66], ["As", 2.71, -3.04, -0.04], ["As", -3.03, -0.07, 2.73], ["As", 2.74, -0.07, -3.05], ["As", -0.03, -3.01, -2.98], ["As", -3.01, -0.06, -3.01], ["As", -3.0, -3.03, -0.03]], "-1": [["Al", 1.14, -1.38, 1.15], ["Al", 1.14, 1.15, -1.38], ["Al", -1.44, 1.12, 1.12], ["In", -1.43, -1.34, -1.33], ["As", -0.08, 2.66, 2.64], ["As", 2.66, -0.05, 2.68], ["As", 2.66, 2.7, -0.07], ["As", 2.67, -3.02, -0.03], ["As", -0.04, -3.01, 2.68], ["As", 2.67, -0.02, -3.03], ["As", -0.05, 2.69, -3.01], ["As", -3.05, -0.02, 2.7], ["As", -3.06, 2.7, -0.02], ["As", -0.08, -2.98, -2.98], ["As", -3.04, -3.0, -0.03], ["As", -3.05, -0.04, -3.0]], "-2": [["Al", 1.15, -1.29, 1.16], ["Al", -1.29, 1.16, 1.17], ["Al", 1.16, 1.16, -1.29], ["In", -1.28, -1.3, -1.29], ["As", 2.72, -0.04, 2.72], ["As", -0.03, 2.73, 2.72], ["As", 2.73, 2.73, -0.04], ["As", 2.69, -2.98, 0.01], ["As", 2.7, 0.02, -2.98], ["As", 0.02, -2.98, 2.69], ["As", -2.97, 2.7, 0.03], ["As", 0.03, 2.7, -2.98], ["As", -2.98, 0.02, 2.71], ["As", -2.97, -0.06, -2.97], ["As", -2.97, -2.98, -0.06], ["As", -0.06, -2.98, -2.98]]}}}, "notes": {"on all the methods": ["Charges from +2 to −2 were calculated, in a supercell of 48 atoms whose images lie 10.0 Å apart. There, at one mean-value k-point, away from Γ, VASP relaxed 75 defect structures with PBEsol, and then, with r²SCAN, the best at each charge that the defect held. A relaxation stops, often at its first step in the second functional, once it is predicted to gain under 4 meV more in the first or 8 meV in the second (16 after its first step), and that gain is counted. One that runs out of steps may have up to 50 meV left. The size correction (after Kumagai and Oba) uses a static permittivity of 11.2. Of the structures in PBEsol, 44 began from random distortions, at charges of +2, +1, 0, −1 and −2, and ten of these came to no usable end. Where PBEsol left other forms near the best there, the lowest few were relaxed in r²SCAN too. Last, four in PBEsol began from the best structure of a nearby charge. That stage, with its finds carried to nearby charges, lowered the first supercell's own state by 0.16 eV at +1.", "Only the nearest neighbours are listed, so longer bonds may be left out.", "Every value leaves out spin–orbit coupling, which in r²SCAN narrows the host's gap by 0.10 eV (5%).", "The host was relaxed with its symmetry kept. On a coarser k-mesh that both codes took, VASP's gap with the supercell's PAW files differs from our DFT code's in HSE06 by +0.001 eV (+0.0%), and in DD-RSH-CAM by +0.015 eV (+0.7%).", "DD-RSH-CAM's share of exact exchange comes from the electronic permittivity in r²SCAN, and wasn't made self-consistent.", "The search can still miss a lower structure. In 91 settled defects of a random sample, twelve further random starting structures at each charge that they held lowered the least energy at some Fermi level by over 0.1 eV in 11, in r²SCAN's first supercell. The median of those falls was 0.4 eV (17% of the gap), and the largest 1.9 eV. Counting unstable charges too, 27 of 424 states fell by over 0.1 eV. This record's values include no such further random structures.", "At a charge of +1, the stage with random starts replaced the search's earlier state, for a gain of under 0.5 eV. That earlier state didn't go on to any larger supercell or hybrid, where it could be the lower. ", "To scale any error here, 0.1 eV is 4.6% of this crystal's gap in HSE06. The tests and other runs of ours that the methods' notes cite mostly used earlier builds of the programs."], "on r²SCAN": ["Aligned by the mean electrostatic potential, HSE06's valence-band top lies 0.21 eV below r²SCAN's, and its conduction-band bottom 0.07 eV above r²SCAN's, whose gap is 1.87 eV with the supercell's settings. Unless it is said below, a deep level stays put while those edges move, so its depth changes by that edge's shift.", "With r²SCAN, VASP also relaxed the states that are stable or nearly so in a larger supercell, of 96 atoms whose images lie 14.2 Å apart, and corrected them likewise. That changed their energies by +0.07 eV at +1, −0.24 eV at 0, −0.06 eV at −1 and −0.06 eV at −2. One more state was run in that cell, but at a charge of −1 in a form that isn't r²SCAN's stable one, a carrier that was held in the first cell didn't stay localised there by our test, which can be too strict, so its energy is less sure. The results include those changes, while the structures and the relaxation that follows a capture are the first cell's. Any other charge takes the change of the nearest one that was repeated. Counting from the valence-band top, the first cell alone gave (+1/0) at 0.04 eV; (0/−1) at 0.06 eV; (−1/−2) at 0.80 eV. A still larger cell might move (0/−1) by up to as much again, either way.", "At a charge of 0 the hole has a wide orbital made of the band's own states, so that hole's energy is counted from the valence-band top, and moves with it from r²SCAN to HSE06.", "At a charge of −2, it has 3 Al at 2.09 Å and 1 In at 2.24 Å, where As had 3 Al at 2.47 Å and 1 In at 2.61 Å. At a charge of −1, with one unpaired electron and 53% of the atoms' spin on one B and one In, it has 3 Al at 2.13 Å and 1 In at 2.37 Å, where As had 3 Al at 2.47 Å and 1 In at 2.61 Å. At a charge of 0, with two unpaired electrons and 35% of the atoms' spin on one B, it has 3 Al at 2.17 to 2.21 Å and 1 In at 2.39 Å, where As had 3 Al at 2.47 Å and 1 In at 2.61 Å.", "At a charge of +2 it or the atoms near it can rearrange, but the best such structure that was found misses being stable by 0.75 eV where it comes nearest: it has 2 Al at 2.18 Å and 1 In at 2.58 Å, where As had 3 Al at 2.47 Å and 1 In at 2.61 Å (of which 1 Al is now 3.70 Å away), and lies 0.7 Å off the site.", "These energies put the crystal 11 meV per atom above its competing phases of other formulas, which is within the functional's error, so it is taken as level with them, which narrows the chemical potentials' range or fixes them.", "Of that relaxation, 0.05 eV is the correction for the cell's size, mostly for the ions' polarisation beyond it. The motion and its forces are only those within the cell. By the forces that set off that motion, the phonons' mean energy is 38 meV, and so the Huang–Rhys factor is 5.9. That makes the band 0.22 eV wide at half its height in the cold, and 0.28 eV at 300 K. The two states' parabolas cross 1.4 eV up, which is the classical barrier to capture without light. Any error in HSE06's gap passes into these energies. Stiff modes rule the phonons' mean energy, so the Huang–Rhys factor is a lower bound. In our tests of an earlier version of this method in GaN, emission peaks were 0.15 to 0.9 eV too low, or 4 to 26% of its gap.", "The spin isn't settled, since in the first supercell, with no unpaired electrons the charge of 0 lies only about 0.05 eV higher than with two.", "With the Fermi level at the valence-band top, the formation energy is 3.69 eV at a charge of +1. By these runs that charge is never stable, and in a larger cell the defect may not keep it.", "The level (0/−1) is probably shallow, since nearly all of its depth is the correction for the cell's size.", "The chemical potentials rest on energies at 0 K in r²SCAN, by our DFT code, of the elements, the host and any competing phases, each relaxed within its symmetry and searched for lower magnetic states in small cells. Those phases were picked from lists of known and predicted crystals by earlier calculations and learned potentials' estimates, so one may have been missed. Unmeasured cells that seem to be only the host with a little of the guest weren't counted."], "on HSE06": ["Our DFT code then relaxed the perfect cell and nine of the defect's structures in HSE06, on the same lattice. The perfect cell's atoms hardly moved. The valence-band top and the gap of 2.15 eV are HSE06's by our DFT code for the crystal's own cell, whose atoms were relaxed likewise, but on a k-mesh and with its symmetry kept. That hardly changed the gap.", "At each structure's end our DFT code searched for a lower electronic state, with the net spin free. The atoms were held in that search, so it can miss a state that is lower only once they have moved. For the states that count it found none more than 0.03 eV lower.", "At a charge of 0 the defect was also relaxed from the structure and spin that it has in DD-RSH-CAM, which gave no clearly lower state that it holds tightly.", "With r²SCAN, VASP also relaxed the states that are stable or nearly so in a larger supercell, of 96 atoms whose images lie 14.2 Å apart, and corrected them likewise. That changed their energies by +0.07 eV at +1, −0.24 eV at 0, −0.06 eV at −1 and −0.06 eV at −2. One more state was run in that cell, but at a charge of −1 in a form that isn't r²SCAN's stable one, a carrier that was held in the first cell didn't stay localised there by our test, which can be too strict, so its energy is less sure. HSE06 wasn't run in that cell, and its energies at those charges are given the same changes. A still larger cell might move a level by up to as much again, either way. Any other charge takes the change of the nearest one that was repeated.", "No positive state was found to be stable in the gap.", "Counting from the valence-band top, the study from r²SCAN's energies, in the same gap, has (0/−1) at 0.23 eV; (−1/−2) at 0.80 eV.", "At a charge of −2, it has 3 Al at 2.09 Å and 1 In at 2.24 Å, where As had 3 Al at 2.47 Å and 1 In at 2.61 Å. At a charge of −1, with one unpaired electron and 47% of the atoms' spin on one B and one In, it has 3 Al at 2.14 Å and 1 In at 2.38 Å, where As had 3 Al at 2.47 Å and 1 In at 2.61 Å. At a charge of 0, it has 3 Al at 2.14 to 2.17 Å, where As had 3 Al at 2.47 Å and 1 In at 2.61 Å (of which 1 In is now 3.20 Å away), and lies 0.3 Å off the site.", "The defect's own relaxation in HSE06 gained 0.16 eV at +2, 0.02 eV at +1, 0.10 eV at 0, 0.01 eV at −1 and 0.01 eV at −2.", "Of that relaxation, 0.05 eV is the correction for the cell's size, mostly for the ions' polarisation beyond it. The motion and its forces are only those within the cell. By the forces that set off that motion, the phonons' mean energy is 39 meV, and so the Huang–Rhys factor is 6.5. That makes the band 0.23 eV wide at half its height in the cold, and 0.29 eV at 300 K. The two states' parabolas cross 1.4 eV up, which is the classical barrier to capture without light. Any error in HSE06's gap passes into these energies. Stiff modes rule the phonons' mean energy, so the Huang–Rhys factor is a lower bound. This hybrid's light, as it's calculated here, wasn't checked against measurement. In r²SCAN a carrier at a charge of −1 didn't stay localised in the larger supercell. The hybrid wasn't run there, so the first cell's small size may be what holds its own, and this capture's numbers are less sure."], "on DD-RSH-CAM": ["Our DFT code then relaxed the perfect cell and nine of the defect's structures in DD-RSH-CAM, on the same lattice. The perfect cell's atoms hardly moved. The valence-band top and the gap of 2.26 eV are DD-RSH-CAM's by our DFT code for the crystal's own cell, whose atoms were relaxed likewise, but on a k-mesh and with its symmetry kept. That hardly changed the gap. DD-RSH-CAM's share of exact exchange falls from 100% at short range to 11% at long range, which is the inverse of the crystal's electronic permittivity, and is half way between at 0.4 Å.", "At each structure's end our DFT code searched for a lower electronic state, with the net spin free. The atoms were held in that search, so it can miss a state that is lower only once they have moved. For the states that count it found none more than 0.03 eV lower.", "At a charge of 0 the defect was also relaxed from the structure and spin that it has in HSE06, which gave no clearly lower state that it holds tightly.", "With r²SCAN, VASP also relaxed the states that are stable or nearly so in a larger supercell, of 96 atoms whose images lie 14.2 Å apart, and corrected them likewise. That changed their energies by +0.07 eV at +1, −0.24 eV at 0, −0.06 eV at −1 and −0.06 eV at −2. One more state was run in that cell, but at a charge of −1 in a form that isn't r²SCAN's stable one, a carrier that was held in the first cell didn't stay localised there by our test, which can be too strict, so its energy is less sure. DD-RSH-CAM wasn't run in that cell, and its energies at those charges are given the same changes. A still larger cell might move a level by up to as much again, either way. Any other charge takes the change of the nearest one that was repeated.", "No positive state was found to be stable in the gap (though the crossing (+1/0) lies only 0.41 eV inside the valence band).", "Counting from the valence-band top, the study from r²SCAN's energies, in HSE06's gap of 2.2 eV, has (0/−1) at 0.23 eV; (−1/−2) at 0.80 eV.", "At a charge of −2, it has 3 Al at 2.09 Å and 1 In at 2.24 Å, where As had 3 Al at 2.47 Å and 1 In at 2.61 Å. At a charge of −1, with one unpaired electron and 47% of the atoms' spin on one B and one In, it has 3 Al at 2.14 Å and 1 In at 2.38 Å, where As had 3 Al at 2.47 Å and 1 In at 2.61 Å. At a charge of 0, it has 3 Al at 2.16 to 2.19 Å and 1 In at 2.76 Å, where As had 3 Al at 2.47 Å and 1 In at 2.61 Å.", "The defect's own relaxation in DD-RSH-CAM gained 0.13 eV at +2, 0.02 eV at +1, 0.05 eV at 0, 0.01 eV at −1 and 0.00 eV at −2.", "The atoms then move, by 1.9 amu^½ Å in mass-weighted distance, and give 0.24 eV to phonons, so the emission peaks at 1.20 eV. Of that relaxation, 0.05 eV is the correction for the cell's size, mostly for the ions' polarisation beyond it. The motion and its forces are only those within the cell. By the forces that set off that motion, the phonons' mean energy is 39 meV, and so the Huang–Rhys factor is 6.2. That makes the band 0.23 eV wide at half its height in the cold, and 0.29 eV at 300 K. The two states' parabolas cross 1.5 eV up, which is the classical barrier to capture without light. Any error in DD-RSH-CAM's gap passes into these energies. Stiff modes rule the phonons' mean energy, so the Huang–Rhys factor is a lower bound. This hybrid's light, as it's calculated here, wasn't checked against measurement. In r²SCAN a carrier at a charge of −1 didn't stay localised in the larger supercell. The hybrid wasn't run there, so the first cell's small size may be what holds its own, and this capture's numbers are less sure."]}, "run_times": ["HSE06 single point, with a search for lower states, in our DFT code, 2 runs (48 atoms): 76 to 143 s each on 8 vCPUs (Intel Xeon).", "HSE06 relaxation, with a search for lower states, in our DFT code, 10 runs (48 atoms): 126 to 1,879 s each on 8 vCPUs (AMD EPYC, Intel Xeon).", "HSE06 band edges of the host in our DFT code, 2 runs (8 atoms): 7 to 12 s each on 16 vCPUs (AMD EPYC).", "HSE06 relaxation of the host's own cell in our DFT code (8 atoms): 13 s on 8 vCPUs (AMD EPYC).", "DD-RSH-CAM single point, with a search for lower states, in our DFT code, 2 runs (48 atoms): 55 to 364 s each on 8 vCPUs (AMD EPYC, Intel Xeon).", "DD-RSH-CAM relaxation, with a search for lower states, in our DFT code, 10 runs (48 atoms): 165 to 1,413 s each on 8 vCPUs (AMD EPYC, Intel Xeon).", "DD-RSH-CAM band edges of the host in our DFT code, 2 runs (8 atoms): 8 to 15 s each on 16 vCPUs (AMD EPYC).", "DD-RSH-CAM relaxation of the host's own cell in our DFT code (8 atoms): 19 s on 8 vCPUs (AMD EPYC).", "HSE06 single point of a reference in our DFT code, 2 runs (2 to 12 atoms): 18 to 28 s each on 8 vCPUs (AMD EPYC).", "r²SCAN single point, with a search for lower states, in our DFT code, 4 runs (48 atoms): 32 to 137 s each on 8 vCPUs (AMD EPYC, Intel Xeon).", "r²SCAN single point of a reference in our DFT code, 2 runs (2 to 12 atoms): 3 to 5 s each on 8 vCPUs (AMD EPYC).", "G₀W₀ of the host in our DFT code (8 atoms): 47 s on 16 vCPUs (Intel Xeon).", "G₀W₀ of a doped supercell in our DFT code (48 atoms): 65 s on 16 vCPUs (AMD EPYC)."]}